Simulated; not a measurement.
{"formula": "Hf2ZnSb", "space_group": "P2_1/m", "property": "plasma frequency and Fermi velocity", "method": {"name": "r²SCAN", "program": "The DFT code and BoltzTraP2 26.3.1", "known_error": "In our tests on 28 metals, its plasma frequencies missed the measured ones by 13% in the median and were mostly too high, most of all in the magnets Fe and FeSn, at 1.7 and 2.6 times the measured."}, "notes": ["BoltzTraP2 interpolated the bands from 944 irreducible k-points. The sums over the Fermi surface are at 300 K, without spin–orbit coupling. The plasma frequency is Drude's, unscreened. All electrons are taken to have one mean free path λ, which isn't calculated. Correlations that make electrons heavier are left out."], "structure": {"cell": {"a": 5.612, "b": 3.924, "c": 7.767, "beta": 110.77}, "sites": [["Hf", "2e", 0.1862, 0.25, 0.4326], ["Hf", "2e", 0.2123, 0.25, 0.918], ["Zn", "2e", 0.678, 0.25, 0.2928], ["Sb", "2e", 0.6632, 0.25, 0.7864]], "relaxed_in": "r²SCAN", "starting_structure": "a calculated one from the Alexandria database"}, "values": {"plasma_frequency_eV": 3.69, "rms_fermi_velocity_1e5_m_per_s": 4.92, "resistivity_times_mean_free_path_1e-16_ohm_m2": 18.6, "lowest_plasma_frequency_eV": 2.75, "highest_plasma_frequency_eV": 4.56, "resistivity_times_mean_free_path_along_best_axis_1e-16_ohm_m2": 12.3, "resistivity_times_mean_free_path_along_worst_axis_1e-16_ohm_m2": 32.6}, "ground_state": {"method": "r²SCAN", "program": "dft", "energy_above_hull_meV_per_atom": 79, "magnetic_order": "none"}, "notes_on_the_results": {"notes": ["The plasma frequency is 4.56 eV along b, 3.52 normal to the bc plane and 2.75 along c, with a root mean square of 3.69. On their own k-mesh, these sums have 0.43 states per eV and atom at the Fermi level.", "The resistivity times λ is 12.3 × 10⁻¹⁶ Ω m² along b, 20.4 at 2° from the normal to the bc plane and 32.6 at 2° from c, with a harmonic mean of 18.6."]}, "run_times": {"this_property": ["r²SCAN single point with band energies, 5 runs (8 atoms, 270 k-points): from 14 s (bands at 144 k-points) to 49 s (bands at 944 k-points) on 16 vCPUs (Intel Xeon), summing to 2.6 min.", "BoltzTraP2, band interpolation and Boltzmann transport, 3 runs (8 atoms, 5 bands): from 4 s (144 irreducible k-points) to 7 s (944 irreducible k-points) on 4 vCPUs (AMD EPYC), summing to 15 s.", "Together these used 43 vCPU-minutes."]}}